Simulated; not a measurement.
{"material": "amorphous SiO₂/largely crystalline HfO₂ with an oxide layer of 50% Al and 50% Dy, at 3.6×10¹⁴ cations/cm²", "family": "thinner and thicker dipole layers between amorphous silica and largely crystalline hafnia", "design": {"dopant": "Al", "codopant": "Dy", "share": 50, "cations": 4}, "added_cations_1e14_per_cm2": {"Al": 1.81, "Dy": 1.81}, "method": "Learned potentials made this structure. NEP89 quenched the two films, and PET-MAD relaxed them, and then, with every mass set to 25 u, melted the middle of the stack at 5000 K, held it at 3200 K for 4.5 ps, cooled it to 1400 K in 9 ps and then to 100 K, and relaxed it. r²SCAN in our DFT code at 500 eV (PAW, Γ point, dipole correction) then relaxed it for up to 12 steps, towards 0.12 eV/Å. Atoms tagged 0 stayed where the potentials put them, and those tagged 2 moved as one body. The undoped stacks' and crystalline oxides' values were calculated beforehand in our DFT code, with the same PAW files. A threshold shift is the vacuum step of a blank, which is the same stack with a layer of HfO₂, less this stack's. The learned potential is poor for open 4f shells, so it melted Y in place of Dy, and only the DFT relaxation tells the two apart. There Dy is trivalent, with its 4f electrons held in the core, so their levels are left out of the gap. The blank's layer has as many cations as this one. What HSE06 adds to the blank is taken from a blank with eight. No cell was tested for whether bonds still join the silica to the hafnia.", "check_against_measurements": "At this dose the method failed its check. With La, Al and Y, mean shifts from the blank were 0.165 V off, where predicting no shift gives 0.166, though the three came out in the measured order. From the stack with no layer, which wasn't the check's zero, they were 0.05 V off. The measured values were interpolated or scaled from other doses, and the other elements and quantities are unchecked at this one. Measured with Al alone, in other stacks: +40 mV for each 10¹⁴/cm² (Suarez-Segovia et al., IEEE Electron Device Letters), and +0.12 V for 0.56 nm of its oxide (Zheng et al., IEEE Transactions on Electron Devices, 2022). Measured with Dy alone, in other stacks: about −0.25 V from a 1 nm cap, of which an unknown share reached the interface (Van Elshocht et al., Journal of Vacuum Science and Technology B 27, 209, 2009).", "limits": "There is no silicon channel, gate metal or fixed charge, and the layer was put at the interface by hand. The potentials have no explicit long-range electrostatics. PET-MAD's energies favour large dipoles more than r²SCAN's do, so it probably exaggerates differences between layers. The slab's free faces can set its gap. The melt's height is fixed by an assumed volume for each oxide, which the added thickness mostly repeats.", "note": "This is one small glass. Its step scatters from glass to glass by 0.6 to 1.2 V, depending on the layer, so only the mean of many is a prediction. A state's shares are as our DFT code divides it among the atoms, and another division would give other shares.", "caution": "Some of these results are doubtful; see the notes after them.", "zero_of_the_shifts": "The blank only adds HfO₂ to HfO₂, which should shift nothing, yet its vacuum step lies 0.21 ± 0.05 V from that of the stack with no layer, for an unknown cause. So the zero of these shifts is unsure by about that much, and those from the blank were mostly more negative than the measured ones. This layer's mean shift is negative from the blank and positive from the stack with no layer, so the calculation doesn't show which way it moves a threshold.", "threshold_shift_of_all_cells_V": {"mean": -0.112, "standard_error": 0.088, "cells": 124, "mean_from_the_stack_with_no_layer": 0.103}, "r2SCAN": {"vacuum_step_hafnia_less_silica_eV": -3.16, "slab_gap_eV": 2.764, "highest_filled_state_shares": {"O": 0.94, "Si": 0.01, "Hf": 0.01, "Al": 0.04, "Dy": 0.0}, "lowest_empty_state_shares": {"O": 0.4, "Si": 0.0, "Hf": 0.6, "Al": 0.0, "Dy": 0.0}, "threshold_shift_V": 1.731, "largest_force_left_eV_per_angstrom": 0.118, "dopants": {"Al": {"effective_coordination_number": 3.79, "oxygen_bond_angstrom": 1.764, "share_of_its_oxygens_on_Si": 0.14, "share_of_its_oxygens_on_Hf": 0.71}, "Dy": {"effective_coordination_number": 3.75, "oxygen_bond_angstrom": 2.15, "share_of_its_oxygens_on_Si": 0.57, "share_of_its_oxygens_on_Hf": 0.43}}, "Si_O_Si_bridges": 45, "oxygens_on_one_Si": 6, "O_O_bonds": 0}, "structure_from_the_learned_potentials": {"cell_angstrom": [10.5, 10.5, 28.0], "elements": "O O O O O Si Si O O O O O O O Si O O Si O O O Si Si Si Si O O Si O O O Si O Si O O O O O O O Si O O O Si O Si O O Si Si O O Si O Si O O Si Si O O O Si O Si O O Si O Si O O O O Hf Hf O Hf Hf O O O O O O O O Hf O O Hf Hf O Hf O Hf Hf O O O Hf O Hf Hf O Hf O Hf O O O O Hf O Hf Hf O Hf O Hf O Hf O O O O O O O O O O O O O O O Hf Hf Hf O O Al Al O Dy O O O O O Dy", "tags": "0001000011000001111000010111010011111001001001101011111011010011100111102112122122111112222121222111112112221121221212221112111222121122212121121111111111", "positions_angstrom": [[8.595, 2.858, 5.363], [7.49, 2.323, 7.673], [4.572, 2.184, 7.958], [3.903, 6.296, 12.334], [8.938, 7.068, 8.614], [7.246, 3.088, 6.264], [4.482, 1.883, 6.368], [7.182, 4.684, 6.547], [7.954, 1.667, 12.259], [4.64, 0.047, 9.562], [0.291, 10.341, 8.028], [3.583, 8.041, 5.911], [9.866, 8.601, 6.321], [5.073, 6.066, 6.475], [10.054, 2.414, 5.965], [9.658, 6.024, 11.176], [1.538, 5.339, 11.95], [4.751, 1.647, 9.5], [3.624, 2.08, 10.621], [5.875, 2.416, 5.684], [7.478, 7.368, 6.513], [3.532, 6.531, 6.515], [8.811, 2.454, 8.595], [4.175, 7.87, 12.102], [6.568, 6.095, 7.05], [9.107, 3.601, 9.748], [0.5, 10.445, 12.434], [3.855, 2.104, 12.255], [2.935, 6.519, 8.036], [3.313, 4.847, 10.155], [10.207, 0.818, 5.627], [3.209, 9.513, 6.499], [3.568, 3.675, 12.586], [0.806, 9.45, 11.248], [4.393, 10.012, 15.007], [3.001, 1.057, 13.185], [8.959, 1.123, 9.493], [2.65, 5.409, 5.701], [6.499, 6.269, 8.671], [6.208, 2.008, 10.14], [4.184, 0.282, 6.123], [2.167, 3.931, 6.242], [1.029, 6.028, 9.522], [8.343, 9.506, 8.14], [10.048, 2.59, 7.575], [7.711, 6.591, 9.702], [5.381, 1.687, 12.58], [9.527, 10.202, 9.037], [7.504, 5.262, 10.686], [0.786, 3.398, 5.539], [3.111, 5.0, 11.783], [3.083, 10.122, 13.999], [9.98, 9.361, 10.301], [3.995, 8.202, 10.51], [0.704, 6.394, 11.061], [2.064, 4.099, 7.877], [3.444, 9.479, 9.663], [3.237, 8.886, 12.954], [1.741, 9.798, 5.903], [8.917, 4.542, 11.085], [8.673, 8.107, 7.345], [3.147, 9.31, 8.101], [2.089, 9.97, 10.384], [5.698, 8.101, 12.612], [7.018, 8.736, 11.868], [3.262, 2.797, 5.838], [2.335, 5.307, 8.948], [7.407, 7.883, 10.578], [6.598, 10.184, 11.323], [6.6, 1.277, 11.571], [8.113, 8.811, 13.032], [0.245, 10.005, 6.437], [3.931, 2.768, 22.57], [9.663, 5.725, 15.073], [0.631, 0.996, 17.072], [1.489, 2.767, 22.631], [7.195, 0.911, 18.664], [2.639, 4.516, 22.205], [9.139, 8.016, 20.616], [0.217, 9.689, 16.115], [0.05, 6.266, 21.106], [9.18, 9.772, 22.567], [1.264, 9.738, 19.044], [1.16, 4.403, 16.898], [0.535, 6.227, 18.996], [3.108, 6.041, 18.504], [8.235, 9.715, 18.434], [9.179, 2.771, 22.569], [6.738, 2.769, 22.624], [2.638, 1.016, 22.204], [6.418, 1.019, 20.806], [8.509, 1.944, 17.772], [7.885, 4.518, 22.198], [1.864, 4.503, 18.767], [1.489, 9.765, 22.629], [0.052, 2.768, 21.1], [9.141, 1.025, 20.613], [10.001, 2.841, 16.914], [1.857, 1.145, 18.66], [3.564, 8.288, 17.545], [6.095, 2.797, 19.002], [9.274, 0.05, 15.059], [2.638, 8.015, 22.206], [3.468, 0.738, 17.563], [9.827, 6.38, 16.872], [5.3, 6.269, 21.096], [6.414, 4.519, 20.807], [7.885, 8.018, 22.198], [5.647, 9.751, 18.99], [4.658, 2.599, 17.279], [3.891, 1.019, 20.619], [1.373, 4.154, 14.192], [6.738, 6.269, 22.622], [3.931, 9.771, 22.576], [7.108, 8.146, 18.663], [3.89, 8.023, 20.62], [1.932, 7.828, 18.668], [7.888, 1.019, 22.196], [1.167, 1.018, 20.815], [0.054, 9.766, 21.1], [5.813, 6.325, 19.006], [7.155, 4.69, 18.517], [3.128, 2.948, 18.598], [5.301, 2.768, 21.098], [3.472, 5.819, 15.747], [0.544, 2.787, 19.004], [5.716, 4.565, 17.133], [1.165, 4.519, 20.819], [1.491, 6.266, 22.637], [3.934, 6.269, 22.573], [9.145, 8.19, 16.159], [6.739, 9.769, 22.624], [8.903, 4.451, 17.485], [0.905, 7.841, 16.994], [9.136, 4.524, 20.614], [3.887, 4.522, 20.616], [9.18, 6.268, 22.578], [1.754, 9.89, 14.928], [1.166, 8.013, 20.818], [4.706, 9.822, 16.955], [5.3, 9.769, 21.101], [4.576, 6.44, 17.158], [6.019, 0.974, 16.969], [6.416, 8.02, 20.808], [10.181, 4.39, 14.074], [2.466, 4.393, 15.448], [9.437, 3.879, 12.486], [7.648, 9.109, 15.011], [9.678, 2.89, 14.988], [3.598, 3.095, 15.8], [6.106, 8.134, 16.801], [8.195, 6.574, 18.192], [1.057, 7.868, 11.577], [9.705, 1.398, 13.277]]}, "structure_after_r2SCAN": {"cell_angstrom": [10.5, 10.5, 28.0], "elements": "O O O O O Si Si O O O O O O O Si O O Si O O O Si Si Si Si O O Si O O O Si O Si O O O O O O O Si O O O Si O Si O O Si Si O O Si O Si O O Si Si O O O Si O Si O O Si O Si O O O O Hf Hf O Hf Hf O O O O O O O O Hf O O Hf Hf O Hf O Hf Hf O O O Hf O Hf Hf O Hf O Hf O O O O Hf O Hf Hf O Hf O Hf O Hf O O O O O O O O O O O O O O O Hf Hf Hf O O Al Al O Dy O O O O O Dy", "tags": "0001000011000001111000010111010011111001001001101011111011010011100111102112122122111112222121222111112112221121221212221112111222121122212121121111111111", "positions_angstrom": [[8.595, 2.858, 5.363], [7.49, 2.323, 7.673], [4.572, 2.184, 7.958], [3.924, 6.371, 12.344], [8.938, 7.068, 8.614], [7.246, 3.088, 6.264], [4.482, 1.883, 6.368], [7.182, 4.684, 6.547], [7.998, 1.691, 12.267], [4.633, 0.085, 9.598], [0.291, 10.341, 8.028], [3.583, 8.041, 5.911], [9.866, 8.601, 6.321], [5.073, 6.066, 6.475], [10.054, 2.414, 5.965], [9.685, 6.071, 11.191], [1.569, 5.405, 11.988], [4.78, 1.68, 9.49], [3.677, 2.182, 10.601], [5.875, 2.416, 5.684], [7.478, 7.368, 6.513], [3.532, 6.531, 6.515], [8.811, 2.454, 8.595], [4.179, 7.943, 12.086], [6.568, 6.095, 7.05], [9.1, 3.631, 9.724], [0.508, 10.486, 12.426], [3.907, 2.213, 12.221], [2.935, 6.519, 8.036], [3.33, 4.898, 10.162], [10.207, 0.818, 5.627], [3.209, 9.513, 6.499], [3.613, 3.772, 12.596], [0.805, 9.485, 11.238], [4.448, 10.189, 14.88], [3.016, 1.164, 13.102], [8.972, 1.13, 9.504], [2.65, 5.409, 5.701], [6.499, 6.269, 8.671], [6.248, 2.031, 10.125], [4.184, 0.282, 6.123], [2.167, 3.931, 6.242], [1.031, 6.017, 9.542], [8.343, 9.506, 8.14], [10.048, 2.59, 7.575], [7.698, 6.636, 9.679], [5.43, 1.799, 12.572], [9.527, 10.202, 9.037], [7.524, 5.323, 10.687], [0.786, 3.398, 5.539], [3.143, 5.081, 11.772], [3.108, 10.246, 13.912], [9.973, 9.365, 10.308], [3.987, 8.242, 10.501], [0.728, 6.438, 11.067], [2.064, 4.099, 7.877], [3.434, 9.519, 9.652], [3.238, 8.961, 12.936], [1.741, 9.798, 5.903], [8.936, 4.603, 11.025], [8.673, 8.107, 7.345], [3.147, 9.31, 8.101], [2.082, 10.018, 10.375], [5.695, 8.177, 12.61], [7.022, 8.768, 11.848], [3.262, 2.797, 5.838], [2.335, 5.307, 8.948], [7.37, 7.933, 10.542], [6.609, 10.237, 11.362], [6.638, 1.332, 11.565], [8.131, 8.778, 13.004], [0.245, 10.005, 6.437], [3.968, 2.97, 22.414], [9.767, 5.917, 14.92], [0.603, 1.206, 16.927], [1.526, 2.97, 22.475], [7.191, 1.12, 18.525], [2.676, 4.719, 22.049], [9.176, 8.219, 20.46], [0.215, 9.88, 15.986], [0.087, 6.468, 20.95], [9.216, 9.974, 22.411], [1.272, 9.933, 18.877], [1.159, 4.567, 16.754], [0.554, 6.423, 18.846], [3.123, 6.225, 18.338], [8.226, 9.934, 18.271], [9.216, 2.973, 22.413], [6.774, 2.971, 22.468], [2.675, 1.219, 22.048], [6.456, 1.222, 20.65], [8.491, 2.272, 17.779], [7.922, 4.721, 22.042], [1.868, 4.698, 18.605], [1.526, 9.967, 22.473], [0.089, 2.971, 20.944], [9.178, 1.227, 20.457], [9.976, 3.062, 16.784], [1.849, 1.349, 18.486], [3.564, 8.465, 17.367], [6.042, 3.0, 18.867], [9.312, 0.254, 14.923], [2.675, 8.218, 22.05], [3.475, 0.915, 17.432], [9.825, 6.599, 16.709], [5.337, 6.471, 20.94], [6.451, 4.722, 20.651], [7.922, 8.22, 22.042], [5.649, 9.941, 18.849], [4.665, 2.777, 17.127], [3.928, 1.222, 20.463], [1.278, 4.012, 14.131], [6.775, 6.472, 22.466], [3.968, 9.974, 22.42], [7.104, 8.342, 18.481], [3.927, 8.225, 20.463], [1.945, 8.017, 18.493], [7.925, 1.222, 22.04], [1.204, 1.22, 20.659], [0.091, 9.969, 20.944], [5.812, 6.526, 18.841], [7.161, 4.89, 18.338], [3.132, 3.147, 18.437], [5.338, 2.971, 20.941], [3.404, 5.935, 15.6], [0.555, 2.996, 18.867], [5.718, 4.761, 16.968], [1.202, 4.722, 20.663], [1.528, 6.468, 22.481], [3.971, 6.471, 22.417], [9.104, 8.397, 16.047], [6.776, 9.972, 22.468], [8.902, 4.705, 17.292], [0.907, 8.027, 16.842], [9.173, 4.727, 20.458], [3.924, 4.725, 20.46], [9.216, 6.47, 22.422], [1.813, 10.058, 14.897], [1.204, 8.215, 20.662], [4.717, 10.005, 16.815], [5.337, 9.972, 20.945], [4.554, 6.602, 16.954], [6.042, 1.161, 16.828], [6.453, 8.222, 20.651], [10.136, 4.5, 13.979], [2.429, 4.476, 15.28], [9.448, 3.923, 12.416], [7.634, 9.38, 14.886], [9.486, 3.075, 14.921], [3.6, 3.233, 15.657], [6.109, 8.32, 16.642], [8.201, 6.768, 18.085], [1.083, 7.909, 11.577], [9.829, 1.604, 13.169]]}, "notes_on_the_results": {"known_limit": "Where our DFT code holds a lanthanide's 4f shell in the core, it uses pslibrary's PAW files with an added f projector. That projector was set by agreement with VASP, so a repeat in VASP isn't wholly independent. "}, "run_times": ["melt and quench of 2 cells with the learned potential PET-MAD, 64 runs (154 atoms): 1,965 to 4,939 s each on 4 vCPUs (AMD EPYC, Intel Xeon).", "r²SCAN relaxation in our DFT code, 126 runs (154 atoms): 100 to 594 s each on 16 vCPUs (AMD EPYC, Intel Xeon).", "HSE06 single point in our DFT code, 4 runs (154 atoms): 413 to 609 s each on 16 vCPUs (AMD EPYC)."]}